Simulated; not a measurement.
{"formula": "Cs2AgVS4", "space_group": "Fddd", "property": "relaxed structure and ground state", "method": {"name": "optB86b-vdW", "program": "VASP 6.6.1", "in_general": "The crystal is relaxed with density functional theory in VASP, a plane-wave PAW code, using optB86b-vdW, a nonlocal van der Waals functional, with spin. DFT starts from a learned potential's guess (PET-MAD or PET-OMat) where that lies near the starting structure, and from the starting structure too where the guess goes far. A few collinear magnetic orders are tried wherever a moment survives, and the relaxation keeps the starting symmetry unless such an order lowers it. All this is at 0 K, for perfectly ordered crystals, without zero-point energy, spin–orbit coupling or a Hubbard U. VASP gives the energies, forces and stresses, and our own optimiser moves the atoms and the cell, with the stress corrected for the finite cutoff."}, "structure": {"origin_choice": 2, "cell": {"a": 5.792, "b": 13.898, "c": 23.926}, "sites": [["Cs", "16g", 0.125, 0.125, 0.4448], ["Ag", "8a", 0.125, 0.125, 0.125], ["V", "8b", 0.125, 0.125, 0.625], ["S", "32h", 0.0803, 0.2815, 0.9288]], "relaxed_in": "optB86b-vdW", "starting_structure": "a measured one from the Crystallography Open Database", "before_relaxation": {"space_group": "Fddd", "origin_choice": 2, "cell": {"a": 5.846, "b": 13.943, "c": 24.241}, "sites": [["Cs", "16g", 0.125, 0.125, 0.446], ["Ag", "8a", 0.125, 0.125, 0.125], ["V", "8b", 0.125, 0.125, 0.625], ["S", "32h", 0.0788, 0.2821, 0.9278]]}}, "values": {"volume_Å3_per_atom": 30.1, "density_g_per_cm3": 3.81, "formation_energy_eV_per_atom": -1.062, "band_gap_eV": 1.4, "least_direct_gap_eV": 1.57, "magnetic_order": "none"}, "measured": ["Measured at an unlisted temperature: a = 5.846 Å, b = 13.943 Å and c = 24.241 Å (Tillinski et al., Zeitschrift für anorganische und allgemeine Chemie, 1998; COD 1509287). The relaxed volume is 2.5% smaller. In the measured cell, the relaxed fractional coordinates put every atom within 0.03 Å of its measured place."], "notes_on_the_results": {"notes": ["Relaxed Cs₂AgVS₄: space group Fddd, 16 atoms in the primitive cell, 30.10 Å³ per atom, 3.81 g/cm³", "Neighbours: Cs has 8 S at 3.44 to 3.85 Å. Ag has 4 S at 2.50 Å and 2 V at 2.90 Å [AgS₄ tetrahedron, angles 94 to 118°]. V has 4 S at 2.18 Å and 2 Ag at 2.90 Å [VS₄ tetrahedron, angles 107 to 114°]. S has 1 V at 2.18 Å, 1 Ag at 2.50 Å (V–S–Ag 76°) and 4 Cs at 3.44 to 3.85 Å.", "Formation energy: −1.062 eV per atom, from bcc Cs (space group Im-3m), fcc Ag (space group Fm-3m), bcc V (space group Im-3m) and orthorhombic S₈ (space group Fddd).", "Magnetism: no moments survive from a start with parallel spins.", "Band gap (optB86b-vdW): 1.40 eV, indirect, from a point near k = (0.52, 0, 0.06) to Γ. The least direct gap is 1.57 eV, at a point near k = (0.51, 0, 0.05). Here k is in the reciprocal axes of the conventional cell."]}, "run_times": {"this_calculation": ["VASP, optB86b-vdW single point, 2 runs (16 atoms): 50 s (15 k-points, spin-polarised, light settings) and 2.1 min (48 k-points) on 32 vCPUs (AMD EPYC).", "The learned potential PET-OMat, finite-difference Hessian to precondition DFT's relaxation (16 atoms): 11 s on 4 vCPUs (AMD EPYC).", "VASP, optB86b-vdW relaxation (16 atoms, 15 k-points, 4 steps): 2.7 min on 32 vCPUs (AMD EPYC).", "VASP, optB86b-vdW single point with band energies (16 atoms, 20 k-points, bands at 135 k-points): 8.7 min on 32 vCPUs (AMD EPYC).", "Together these used 7.7 vCPU-hours."]}}